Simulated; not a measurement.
{"formula": "Eu2O2(CN2)", "space_group": "P-3m1", "property": "electric field gradients and quadrupole couplings", "method": {"name": "r²SCAN", "program": "dft", "known_error": "In our tests on 74 crystals, none a known magnet or with a U, 83 quadrupole couplings lay typically 10% from the measured ones, but small ones can be far off, and in four salts with nearly degenerate d orbitals Fe's Mössbauer splittings were mostly 1.6 to 3 times too large."}, "notes": ["The gradients are for atoms at rest. Vzz is the tensor's principal value of largest size. A coupling is the size of eQVzz/h, for the isotope's tabulated quadrupole moment Q (Stone, IAEA, INDC(NDS)-0833, 2021).", "Spin–orbit coupling is left out, which can move the gradients at and beside Eu. In our tests it moved some heavy elements' by next to nothing, and Bi's in Bi₂Se₃ by over half.", "The gradients are those of the magnetic state, whose order, uneven filling of the orbitals or slight distortion can give a site a gradient or an asymmetry that the structure's symmetry forbids. Where it makes a site's atoms differ, the largest is given. An NQR line leaves out the hyperfine field of that order, which would split it.", "The remaining notes are on the crystal's structure and ground state.", "r²SCAN can make the volume of a compound of divalent Eu 5% too small. It also binds trivalent Eu too weakly, by about 0.6 eV for each Eu atom beyond its usual error, in our test against measurement.", "r²SCAN can choose the wrong magnetic order in a metal."], "caution": "Some of these results are doubtful; see the notes after them.", "structure": {"cell": {"a": 3.812, "c": 8.202}, "sites": [["Eu", "2d", "1/3", "2/3", 0.3188], ["C", "1a", 0, 0, 0], ["O", "2d", "1/3", "2/3", 0.6034], ["N", "2c", 0, 0, 0.1497]], "relaxed_in": "r²SCAN", "starting_structure": "a calculated one from the Materials Project"}, "values": {"sites": {"Eu": {"Vzz_1e21_V_per_m2": null}, "C": {"Vzz_1e21_V_per_m2": -4.04, "asymmetry": 0.0}, "O": {"Vzz_1e21_V_per_m2": -0.81, "asymmetry": 0.0, "isotope": "17O", "quadrupole_coupling_size_MHz": 0.502, "highest_NQR_line_MHz": 0.151}, "N": {"Vzz_1e21_V_per_m2": 1.47, "asymmetry": 0.0, "Vzz_axis": "along c (towards a neighbouring C)", "isotope": "14N", "quadrupole_coupling_size_MHz": 0.728, "highest_NQR_line_MHz": 0.546}}}, "ground_state": {"method": "r²SCAN", "program": "dft", "energy_above_hull_meV_per_atom": 0, "magnetic_order": "ferromagnetic", "kind_of_order_is_decided_in_this_method": false}, "notes_on_the_results": {"notes": ["In 10²¹ V/m², Vzz comes out as +10.7 (asymmetry 0.00) at Eu. That isn't given as a value, since the f shell isn't half full, and this calculation can't be relied on for which of its orbitals are filled.", "By Löwdin's projections, N's p orbital along the axis of Vzz holds 1.31 electrons, and the two across it 1.40 each on average. These counts move charge from anions to cations, so they compare only between sites with like neighbours, and to about 0.03 electron. In our tests an imbalance of under 0.2 electron followed the gradient poorly.", "At C and O, a coarser mesh of k-points may change the gradient by up to a quarter, or by 0.04 × 10²¹ V/m² where it is small.", "The remaining notes are on the crystal's structure and ground state.", "Its Eu has a moment of about 6 μB, which marks it as trivalent, or nearly so. The real trivalent ion has no moment in its ground state, since its orbital moment, which is left out here, cancels its spin. r²SCAN also puts its one empty majority-spin 4f level at or just above the Fermi level, which closes any real gap or makes it far too narrow.", "The magnetic order is undecided, since the lowest states are too close to rank with confidence.", "The gap depends on the order: in r²SCAN and on the same k-points, another state, with opposed spins and no net moment, has a gap of 0.24 eV.", "r²SCAN puts europium's filled 4f states too high, which often closes a gap, and then makes its magnetic order unreliable. In that functional the crystal's electrons nearly fill whole bands, so the real one may well be a semiconductor."]}, "run_times": {"this_property": ["r²SCAN single point with electric field gradients, 2 runs (7 atoms, spin-polarised): 30 s (1,944 k-points) and 63 s (4,410 k-points) on 16 vCPUs (AMD EPYC).", "r²SCAN single point (7 atoms, 882 k-points, spin-polarised): 57 s on 4 vCPUs (AMD EPYC).", "Together these used 29 vCPU-minutes."]}}